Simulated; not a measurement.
{"material": "Pt₃Sn(111) on CaMoO₄(112) (scheelite structure)", "family": "metal films on oxides and halides", "design": {"metal": "Pt3Sn(111)", "substrate": "CaMoO4(112)"}, "interface": "Pt₃Sn(111) on CaMoO₄(112) (scheelite structure)", "metal_structure": "L1₂", "model": "A clean film on a clean face, at 0 K. It is strained to a common cell with at least six of its atoms to a layer, and never to a smaller one or a multiple of that, even where the two lattices match, so it usually meets the face at many different sites. The work of adhesion is the work to part them, or twice the metal's surface energy if that is less. The contact angle follows from it by the Young–Dupré equation.", "method": "r²SCAN+rVV10 with PAW at 450 eV, in the DFT code. The learned potential PET-MAD searched for the face's reconstruction and the film's placing, and DFT relaxed the lowest that it found, with the ceramic's lower half held and the film's outer layers rigid. There is no dipole correction. Each material's crystal and surface energy, and an insulator's band edges, were calculated once beforehand, and aren't among this design's timed runs.", "check_against_measurements": {"summary": "The work of adhesion was compared with published wetting, mostly read at second hand (Harding 1970, Ogino 1973, Li 1992, Gladkikh 2015, and others). Nearly all is of liquid drops, whose works were divided by 0.78, the median ratio of the liquids' measured tensions to the calculated surface energies. On 46 pairs, changes were 0.73 J/m² off, against 0.84 for predicting none, but changes of substrate alone were no better than predicting none, and Fe, Co and Ni on silica came out about 1 J/m² too low. So the least change is supported only for a change of metal. A single contact angle, fitted to all pairs, does better, at 0.60. Pairs that reacted in the laboratory were left out, though some are allowed here, such as Ti on MgO. The angle was not scored, and the height and the barrier are unchecked. Three pairs that were found later, on Y₂O₃ and BaTiO₃, were missed by 0.4 to 0.6 J/m², and leave those figures nearly as they are. Only 16 of the listed crystals were compared, so the rest are unchecked, as are films of Sb, Bi and compounds.", "properties": {"work of adhesion": {"bar": "missed, with an error in a change of 0.73 J/m² where at most 0.45 was allowed, and 73% of signs right where 80% were needed", "least_change_taken_as_resolved": "0.8 J/m²"}}, "failed": {"a work of adhesion's change between two substrates": "an error in a change of 0.68 J/m², against a bar of 0.45 and 0.60 for predicting no change"}}, "known_limit": "The work to part is the strained film's, while the metal's surface energy is the unstrained one. The contact angle, the cap on the work of adhesion and any interface energy therefore mix the two, and may be biased where the strain changes the film's area by over 5%, as it does in this cell. The size of that bias wasn't calculated.", "warnings": ["To fit the cell, the film is strained by over 7% in one direction, far more than a thick film would hold. The work to part is that strained film's, while the metal's surface energy, which sets the contact angle and caps the work of adhesion, is the unstrained one.", "There is no Hubbard U, and no spin unless the metal is a magnet, so electrons that pass to the oxide's cations are poorly described.", "The film is perfectly ordered, and none of its elements is let gather at a face. Its contact angle is only formal."], "work_of_adhesion_J_per_m2": 0.63, "work_to_part_J_per_m2": 0.63, "work_to_part_before_sides_relax_J_per_m2": 0.84, "work_to_part_by_PET_MAD_J_per_m2": 0.27, "given_back_as_sides_relax_J_per_m2": {"film": 0.08, "ceramic": 0.13}, "contact_angle_degrees": 129, "metal_surface_energy_J_per_m2": 1.71, "ceramic_surface_energy_mean_of_both_faces_J_per_m2": 0.8, "first_layer_above_highest_ceramic_atom_angstrom": 1.6, "first_layer_to_nearest_ceramic_atom": {"Pt–O": {"least_angstrom": 2.03, "mean_angstrom": 3.0, "film_atoms": 15, "film_atoms_near_the_least": 4, "near_means_within_angstrom": 0.35}, "Pt–Ca": {"least_angstrom": 3.48, "mean_angstrom": 3.98, "film_atoms": 15, "film_atoms_near_the_least": 6, "near_means_within_angstrom": 0.35}, "Pt–Mo": {"least_angstrom": 3.68, "mean_angstrom": 4.09, "film_atoms": 15, "film_atoms_near_the_least": 8, "near_means_within_angstrom": 0.35}, "Sn–O": {"least_angstrom": 2.49, "mean_angstrom": 2.99, "film_atoms": 5, "film_atoms_near_the_least": 2, "near_means_within_angstrom": 0.35}, "Sn–Ca": {"least_angstrom": 3.6, "mean_angstrom": 3.92, "film_atoms": 5, "film_atoms_near_the_least": 4, "near_means_within_angstrom": 0.35}, "Sn–Mo": {"least_angstrom": 3.64, "mean_angstrom": 4.01, "film_atoms": 5, "film_atoms_near_the_least": 2, "near_means_within_angstrom": 0.35}}, "in_the_top_angstrom_of_a_cell_of_the_bare_face": "2 O", "area_angstrom2": 148.8, "film_principal_strains": [0.0843, -0.014], "angle_as_laid_between_film_shortest_in_plane_bond_and_face_shortest_repeat_degrees": 15.3, "k_mesh": [3, 2, 1], "electron_barrier_with_HSE06_edges_eV": 1.12, "ceramic_HSE06_gap_on_its_mesh_eV": 4.86, "barrier_range_over_the_middle_atoms_eV": 0.67, "barrier_definition": "The bulk's HSE06 conduction edge, lined up on the electrostatic potential at the slab's middle atoms, less the slab's r²SCAN+rVV10 Fermi level. The range is the span of those atoms' line-ups. That span is between single sites of a thin, relaxed slab, and isn't the mean's error. In 173 test designs the innermost atoms alone moved the mean by at most about 0.25 eV.", "bulk_HSE06_and_r2SCAN_edges_seconds_on_16_CPUs": 61, "crystals": ["CaMoO₄ is indexed in I41/a, with a = 5.202 Å, c = 11.306 Å, as DFT relaxed it. It started from the Crystallography Open Database's entry 1570754, which PET-MAD relaxed first.", "Pt₃Sn is indexed in Pm-3m, with a = 4.010 Å, as DFT relaxed it. It started from the Crystallography Open Database's entry 1523555, which PET-MAD relaxed first."], "structure_relaxed_by_PET_MAD": {"cell_angstrom": [[-7.357, 6.744, 0.0], [-7.357, -13.488, 0.0], [0.0, 0.0, 29.151]], "elements": ["O", "O", "O", "O", "O", "O", "O", "O", "O", "O", "O", "O", "Ca", "Ca", "Ca", "Ca", "Ca", "Ca", "Mo", "Mo", "Mo", "Mo", "Mo", "Mo", "O", "O", "O", "O", "O", "O", "O", "O", "O", "O", "O", "O", "O", "O", "O", "O", "O", "O", "O", "O", "O", "O", "O", "O", "Ca", "Ca", "Ca", "Ca", "Ca", "Ca", "Mo", "Mo", "Mo", "Mo", "Mo", "Mo", "O", "O", "O", "O", "O", "O", "O", "O", "O", "O", "O", "O", "O", "O", "O", "O", "O", "O", "O", "O", "O", "O", "O", "O", "Ca", "Ca", "Ca", "Ca", "Ca", "Ca", "Mo", "Mo", "Mo", "Mo", "Mo", "Mo", "O", "O", "O", "O", "O", "O", "O", "O", "O", "O", "O", "O", "Pt", "Pt", "Pt", "Pt", "Pt", "Pt", "Pt", "Pt", "Pt", "Pt", "Pt", "Pt", "Pt", "Pt", "Pt", "Sn", "Sn", "Sn", "Sn", "Sn", "Pt", "Pt", "Pt", "Pt", "Pt", "Pt", "Pt", "Pt", "Pt", "Pt", "Pt", "Pt", "Pt", "Pt", "Pt", "Sn", "Sn", "Sn", "Sn", "Sn", "Pt", "Pt", "Pt", "Pt", "Pt", "Pt", "Pt", "Pt", "Pt", "Pt", "Pt", "Pt", "Pt", "Pt", "Pt", "Sn", "Sn", "Sn", "Sn", "Sn", "Pt", "Pt", "Pt", "Pt", "Pt", "Pt", "Pt", "Pt", "Pt", "Pt", "Pt", "Pt", "Pt", "Pt", "Pt", "Sn", "Sn", "Sn", "Sn", "Sn"], "positions_angstrom": [[-9.052, -0.825, 5.5], [-9.052, -7.569, 5.5], [-1.695, -0.825, 5.5], [-8.756, -4.53, 6.372], [-8.756, -11.275, 6.372], [-8.756, 2.214, 6.372], [-6.949, -9.086, 6.59], [-6.949, 4.402, 6.59], [-6.949, -2.342, 6.59], [-13.186, -4.943, 6.787], [-5.829, 1.802, 6.787], [-5.829, -4.943, 6.787], [-5.646, -7.26, 7.315], [-13.003, -7.26, 7.315], [-5.646, -0.516, 7.315], [-10.944, -4.119, 7.288], [-3.587, 2.626, 7.288], [-3.587, -4.119, 7.288], [-9.242, -0.638, 7.173], [-9.242, -7.382, 7.173], [-1.885, -0.638, 7.173], [-7.3, -3.962, 7.171], [-7.3, -10.707, 7.171], [-7.3, 2.782, 7.171], [-10.76, -6.41, 7.366], [-3.403, 0.334, 7.366], [-10.76, 0.334, 7.366], [-9.671, -2.236, 7.869], [-9.671, -8.981, 7.869], [-2.314, -2.236, 7.869], [-7.758, 0.045, 7.966], [-7.758, -6.7, 7.966], [-0.401, 0.045, 7.966], [-5.136, -9.384, 8.541], [-5.136, 4.104, 8.541], [-5.136, -2.64, 8.541], [-7.632, -3.972, 8.938], [-7.632, -10.716, 8.938], [-7.632, 2.772, 8.938], [-12.507, -6.634, 9.483], [-5.15, 0.11, 9.483], [-5.15, -6.634, 9.483], [-10.704, -4.417, 9.581], [-3.348, 2.328, 9.581], [-3.348, -4.417, 9.581], [-9.581, -0.264, 10.025], [-9.581, -7.008, 10.025], [-2.224, -0.264, 10.025], [-9.196, -2.646, 10.274], [-9.196, -9.391, 10.274], [-1.839, -2.646, 10.274], [-7.357, -6.019, 10.274], [-7.357, -12.763, 10.274], [-7.357, 0.726, 10.274], [-5.518, -9.391, 10.274], [-5.518, 4.098, 10.274], [-5.518, -2.646, 10.274], [-11.035, -6.019, 10.274], [-3.678, 0.726, 10.274], [-3.678, -6.019, 10.274], [-6.956, -8.388, 10.633], [-6.949, 5.104, 10.602], [-6.958, -1.648, 10.629], [-13.207, -4.232, 11.015], [-5.854, 2.522, 11.038], [-5.834, -4.225, 11.015], [-11.416, -2.04, 11.084], [-11.442, -8.789, 11.14], [-4.037, -2.038, 11.068], [-8.888, -4.654, 11.575], [-8.872, -11.444, 11.669], [-8.877, 2.083, 11.722], [-11.41, -6.033, 12.017], [-4.022, 0.72, 12.027], [-4.036, -6.014, 12.017], [-8.817, -1.926, 12.573], [-8.848, -8.709, 12.504], [-1.402, -1.986, 12.629], [-14.247, -6.442, 12.867], [-6.874, 0.336, 12.606], [-6.889, -6.404, 12.66], [-5.826, -9.006, 13.222], [-5.844, 4.484, 13.431], [-5.76, -2.252, 13.192], [-12.866, -4.565, 13.357], [-5.588, 2.149, 13.39], [-5.57, -4.568, 13.436], [-10.969, -1.387, 13.294], [-10.919, -8.097, 13.365], [-3.558, -1.37, 13.241], [-9.229, -4.614, 13.325], [-9.238, -11.433, 13.408], [-9.268, 2.048, 13.458], [-7.272, -1.281, 13.236], [-7.336, -8.037, 13.216], [-7.355, 5.449, 13.493], [-10.711, -3.663, 13.662], [-3.345, 3.026, 13.742], [-3.349, -3.678, 13.78], [-9.575, -6.215, 13.946], [-2.196, 0.438, 14.008], [-9.699, 0.443, 14.038], [-7.782, -4.012, 14.146], [-7.767, -10.814, 14.242], [-7.818, 2.531, 14.394], [-7.752, 5.508, 15.206], [-7.471, -0.959, 14.919], [-7.744, -7.873, 14.883], [-15.182, 6.071, 16.937], [-16.488, -8.679, 16.87], [-11.983, -4.556, 16.844], [-13.307, 0.819, 16.917], [-17.485, -3.183, 16.951], [-9.669, -2.854, 17.02], [-11.175, 2.694, 16.926], [-13.959, -6.658, 16.987], [-15.064, -1.472, 16.913], [-19.586, -5.351, 16.862], [-13.935, 3.515, 16.95], [-7.583, 2.478, 16.694], [-18.437, -0.456, 16.877], [-12.278, -1.801, 16.839], [-16.849, -5.9, 16.938], [-10.399, 0.118, 16.748], [-11.84, 5.442, 16.785], [-14.725, -4.103, 16.605], [-16.146, 1.322, 16.822], [-12.812, -9.346, 16.754], [-9.576, 1.642, 19.0], [-18.529, -6.46, 19.143], [-14.069, -2.391, 19.159], [-15.55, 2.986, 19.15], [-12.651, -7.822, 19.134], [-11.868, -0.273, 19.135], [-13.411, 5.196, 19.092], [-16.236, -4.361, 19.142], [-10.445, -5.656, 19.094], [-14.821, -9.755, 19.096], [-9.033, -1.083, 19.192], [-10.489, 4.317, 19.102], [-13.397, -5.102, 19.151], [-14.924, 0.27, 19.117], [-19.273, -3.76, 19.136], [-12.708, 2.386, 19.113], [-6.804, 1.059, 18.894], [-17.057, -1.614, 19.04], [-11.289, -3.025, 19.114], [-15.668, -7.135, 19.065], [-10.603, -1.466, 21.336], [-12.074, 3.929, 21.336], [-15.017, -5.513, 21.336], [-16.488, -0.117, 21.336], [-13.545, -10.908, 21.336], [-8.396, 0.557, 21.336], [-17.224, -7.536, 21.336], [-12.81, -3.489, 21.336], [-14.281, 1.906, 21.336], [-18.695, -2.141, 21.336], [-11.338, 1.232, 21.336], [-12.81, 6.627, 21.336], [-15.752, -2.815, 21.336], [-9.867, -4.164, 21.336], [-14.281, -8.21, 21.336], [-15.017, 4.604, 21.336], [-9.131, 3.255, 21.336], [-12.074, -6.187, 21.336], [-13.545, -0.792, 21.336], [-17.959, -4.838, 21.336], [-14.526, 6.177, 23.65], [-15.998, -8.66, 23.65], [-11.584, -4.614, 23.65], [-13.055, 0.782, 23.65], [-17.469, -3.265, 23.65], [-9.376, -2.59, 23.651], [-10.848, 2.805, 23.651], [-13.79, -6.637, 23.651], [-15.262, -1.241, 23.651], [-19.676, -5.288, 23.651], [-13.791, 3.48, 23.651], [-7.905, 2.131, 23.651], [-18.205, -0.567, 23.651], [-12.319, -1.916, 23.651], [-16.733, -5.962, 23.651], [-10.112, 0.108, 23.651], [-11.584, 5.503, 23.651], [-14.526, -3.939, 23.651], [-15.998, 1.456, 23.651], [-13.055, -9.334, 23.651]]}, "structure_relaxed_by_DFT": {"cell_angstrom": [[-7.357, 6.744, 0.0], [-7.357, -13.488, 0.0], [0.0, 0.0, 29.151]], "elements": ["O", "O", "O", "O", "O", "O", "O", "O", "O", "O", "O", "O", "Ca", "Ca", "Ca", "Ca", "Ca", "Ca", "Mo", "Mo", "Mo", "Mo", "Mo", "Mo", "O", "O", "O", "O", "O", "O", "O", "O", "O", "O", "O", "O", "O", "O", "O", "O", "O", "O", "O", "O", "O", "O", "O", "O", "Ca", "Ca", "Ca", "Ca", "Ca", "Ca", "Mo", "Mo", "Mo", "Mo", "Mo", "Mo", "O", "O", "O", "O", "O", "O", "O", "O", "O", "O", "O", "O", "O", "O", "O", "O", "O", "O", "O", "O", "O", "O", "O", "O", "Ca", "Ca", "Ca", "Ca", "Ca", "Ca", "Mo", "Mo", "Mo", "Mo", "Mo", "Mo", "O", "O", "O", "O", "O", "O", "O", "O", "O", "O", "O", "O", "Pt", "Pt", "Pt", "Pt", "Pt", "Pt", "Pt", "Pt", "Pt", "Pt", "Pt", "Pt", "Pt", "Pt", "Pt", "Sn", "Sn", "Sn", "Sn", "Sn", "Pt", "Pt", "Pt", "Pt", "Pt", "Pt", "Pt", "Pt", "Pt", "Pt", "Pt", "Pt", "Pt", "Pt", "Pt", "Sn", "Sn", "Sn", "Sn", "Sn", "Pt", "Pt", "Pt", "Pt", "Pt", "Pt", "Pt", "Pt", "Pt", "Pt", "Pt", "Pt", "Pt", "Pt", "Pt", "Sn", "Sn", "Sn", "Sn", "Sn", "Pt", "Pt", "Pt", "Pt", "Pt", "Pt", "Pt", "Pt", "Pt", "Pt", "Pt", "Pt", "Pt", "Pt", "Pt", "Sn", "Sn", "Sn", "Sn", "Sn"], "positions_angstrom": [[-9.052, -0.825, 5.5], [-9.052, -7.569, 5.5], [-1.695, -0.825, 5.5], [-8.756, -4.53, 6.372], [-8.756, -11.275, 6.372], [-8.756, 2.214, 6.372], [-6.949, -9.086, 6.59], [-6.949, 4.402, 6.59], [-6.949, -2.342, 6.59], [-13.186, -4.943, 6.787], [-5.829, 1.802, 6.787], [-5.829, -4.943, 6.787], [-5.646, -7.26, 7.315], [-13.003, -7.26, 7.315], [-5.646, -0.516, 7.315], [-10.944, -4.119, 7.288], [-3.587, 2.626, 7.288], [-3.587, -4.119, 7.288], [-9.242, -0.638, 7.173], [-9.242, -7.382, 7.173], [-1.885, -0.638, 7.173], [-7.3, -3.962, 7.171], [-7.3, -10.707, 7.171], [-7.3, 2.782, 7.171], [-10.76, -6.41, 7.366], [-3.403, 0.334, 7.366], [-10.76, 0.334, 7.366], [-9.671, -2.236, 7.869], [-9.671, -8.981, 7.869], [-2.314, -2.236, 7.869], [-7.758, 0.045, 7.966], [-7.758, -6.7, 7.966], [-0.401, 0.045, 7.966], [-5.136, -9.384, 8.541], [-5.136, 4.104, 8.541], [-5.136, -2.64, 8.541], [-7.632, -3.972, 8.938], [-7.632, -10.716, 8.938], [-7.632, 2.772, 8.938], [-12.507, -6.634, 9.483], [-5.15, 0.11, 9.483], [-5.15, -6.634, 9.483], [-10.704, -4.417, 9.581], [-3.348, 2.328, 9.581], [-3.348, -4.417, 9.581], [-9.581, -0.264, 10.025], [-9.581, -7.008, 10.025], [-2.224, -0.264, 10.025], [-9.196, -2.646, 10.274], [-9.196, -9.391, 10.274], [-1.839, -2.646, 10.274], [-7.357, -6.019, 10.274], [-7.357, -12.763, 10.274], [-7.357, 0.726, 10.274], [-5.518, -9.391, 10.274], [-5.518, 4.098, 10.274], [-5.518, -2.646, 10.274], [-11.035, -6.019, 10.274], [-3.678, 0.726, 10.274], [-3.678, -6.019, 10.274], [-6.966, -8.387, 10.609], [-6.957, 5.099, 10.576], [-6.967, -1.651, 10.591], [-13.188, -4.244, 10.982], [-5.838, 2.513, 11.009], [-5.824, -4.235, 10.981], [-11.417, -2.017, 11.058], [-11.446, -8.768, 11.122], [-4.037, -2.018, 11.05], [-8.886, -4.674, 11.508], [-8.863, -11.448, 11.617], [-8.894, 2.059, 11.657], [-11.398, -6.028, 12.011], [-4.011, 0.731, 12.019], [-4.037, -6.008, 12.009], [-8.839, -1.88, 12.521], [-8.873, -8.696, 12.445], [-1.403, -1.967, 12.617], [-14.228, -6.439, 12.8], [-6.854, 0.337, 12.546], [-6.881, -6.398, 12.611], [-5.829, -9.03, 13.114], [-5.84, 4.481, 13.365], [-5.762, -2.262, 13.11], [-12.871, -4.566, 13.392], [-5.582, 2.137, 13.406], [-5.584, -4.564, 13.462], [-10.978, -1.393, 13.322], [-10.902, -8.103, 13.39], [-3.565, -1.368, 13.266], [-9.234, -4.619, 13.261], [-9.23, -11.442, 13.364], [-9.281, 2.041, 13.402], [-7.27, -1.278, 13.181], [-7.333, -8.047, 13.128], [-7.335, 5.464, 13.46], [-10.72, -3.668, 13.554], [-3.334, 3.02, 13.696], [-3.347, -3.667, 13.717], [-9.542, -6.215, 13.917], [-2.171, 0.427, 13.984], [-9.706, 0.449, 14.033], [-7.799, -3.963, 14.051], [-7.779, -10.818, 14.201], [-7.826, 2.543, 14.305], [-7.644, 5.58, 15.195], [-7.422, -0.917, 14.856], [-7.722, -7.919, 14.793], [-15.182, 6.033, 16.844], [-16.451, -8.655, 16.839], [-11.947, -4.583, 16.751], [-13.23, 0.84, 16.803], [-17.429, -3.124, 16.934], [-9.669, -2.87, 16.88], [-11.125, 2.692, 16.844], [-14.009, -6.627, 16.868], [-15.052, -1.343, 16.815], [-19.566, -5.368, 16.732], [-13.898, 3.486, 16.88], [-7.662, 2.384, 16.685], [-18.502, -0.505, 16.82], [-12.277, -1.847, 16.759], [-16.851, -5.872, 16.878], [-10.409, 0.095, 16.701], [-11.846, 5.421, 16.744], [-14.653, -4.011, 16.638], [-16.101, 1.339, 16.779], [-12.816, -9.426, 16.729], [-9.559, 1.661, 18.935], [-18.554, -6.481, 19.046], [-14.066, -2.422, 19.036], [-15.562, 3.0, 19.051], [-12.713, -7.867, 19.031], [-11.928, -0.294, 19.063], [-13.487, 5.201, 19.004], [-16.267, -4.385, 19.065], [-10.458, -5.685, 18.994], [-14.881, -9.749, 19.015], [-9.07, -1.07, 19.083], [-10.497, 4.318, 19.028], [-13.379, -5.146, 19.061], [-14.874, 0.271, 19.041], [-19.266, -3.8, 19.064], [-12.676, 2.381, 19.043], [-6.759, 1.059, 18.845], [-17.022, -1.603, 19.014], [-11.252, -3.039, 19.026], [-15.638, -7.11, 19.023], [-10.619, -1.466, 21.244], [-12.09, 3.93, 21.244], [-15.033, -5.512, 21.244], [-16.505, -0.117, 21.244], [-13.562, -10.908, 21.244], [-8.412, 0.558, 21.244], [-17.24, -7.535, 21.244], [-12.826, -3.489, 21.244], [-14.298, 1.907, 21.244], [-18.712, -2.14, 21.244], [-11.355, 1.232, 21.244], [-12.826, 6.628, 21.244], [-15.769, -2.814, 21.244], [-9.884, -4.163, 21.244], [-14.298, -8.21, 21.244], [-15.033, 4.604, 21.244], [-9.148, 3.256, 21.244], [-12.09, -6.186, 21.244], [-13.562, -0.791, 21.244], [-17.976, -4.838, 21.244], [-14.543, 6.178, 23.559], [-16.014, -8.659, 23.559], [-11.6, -4.613, 23.559], [-13.071, 0.782, 23.559], [-17.485, -3.264, 23.559], [-9.393, -2.59, 23.559], [-10.864, 2.806, 23.559], [-13.807, -6.636, 23.559], [-15.278, -1.241, 23.559], [-19.692, -5.287, 23.559], [-13.807, 3.48, 23.559], [-7.922, 2.131, 23.559], [-18.221, -0.566, 23.559], [-12.336, -1.915, 23.559], [-16.75, -5.962, 23.559], [-10.129, 0.108, 23.559], [-11.6, 5.504, 23.559], [-14.543, -3.938, 23.559], [-16.014, 1.457, 23.559], [-13.071, -9.334, 23.559]]}, "run_times": ["search of a film's placings with PET-MAD (188 atoms): 184 s on 16 vCPUs (AMD EPYC).", "r²SCAN+rVV10 relaxation of a slab, 5 runs (80 to 188 atoms): 94 to 973 s each on 16 vCPUs (AMD EPYC).", "r²SCAN+rVV10 levels of a slab (188 atoms): 178 s on 16 vCPUs (AMD EPYC)."]}